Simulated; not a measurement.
{"formula": "BSeF", "space_group": "R3m", "property": "electronic permittivity and Born charges", "method": {"name": "HSE06 perturbation theory, with the ions held, on the structure from r²SCAN+rVV10", "program": "dft", "known_error": "In our tests of HSE06 on 19 crystals without moments, the electronic permittivity was typically 2% from the measured one, and at worst 35% too low."}, "notes": ["The indices and the reflectance, at normal incidence, hold well below the gap and above the vibrations, and the polarisability is by Clausius and Mossotti's relation. A single permittivity is a mean over directions, and the single index and the reflectance follow from the mean electronic permittivity. The principal indices are listed lowest first, and the birefringence is their spread.", "Tensors have x along a and y in the plane of a and b, and a Born tensor is that of the atom at its site's listed position, with a row for each direction of the field.", "The structure's stability wasn't tested in HSE06.", "The remaining notes are on the crystal's structure and ground state.", "The gap in r²SCAN+rVV10 is typically 20 to 30% too narrow, by our tests."], "structure": {"cell": {"a": 3.276, "c": 15.352}, "sites": [["B", "3a", 0, 0, 0], ["Se", "3a", 0, 0, 0.3932], ["F", "3a", 0, 0, 0.9127]], "relaxed_in": "r²SCAN+rVV10", "starting_structure": "a calculated one from the Alexandria database"}, "values": {"electronic_permittivity": 4.34, "refractive_index": 2.08, "principal_refractive_indices": [1.594, 2.289, 2.289], "birefringence": 0.695, "reflectance_below_the_gap": 0.123, "electronic_polarisability_Å3_per_formula_unit": 5.98, "electronic_permittivity_tensor": [[5.24, 0, 0], [0, 5.24, 0], [0, 0, 2.54]], "born_charges_e": [{"site": "B", "mean": 1.92, "tensor": [[2.12, 0, 0], [0, 2.12, 0], [0, 0, 1.52]]}, {"site": "Se", "mean": -0.88, "tensor": [[-1.38, 0, 0], [0, -1.38, 0], [0, 0, 0.12]]}, {"site": "F", "mean": -1.03, "tensor": [[-0.73, 0, 0], [0, -0.73, 0], [0, 0, -1.64]]}]}, "ground_state": {"method": "r²SCAN+rVV10", "program": "dft", "energy_above_hull_meV_per_atom": 30, "magnetic_order": "none"}, "notes_on_the_results": {"notes": ["The field's first k-mesh was too coarse, so HSE06's response is from a finer one."]}, "run_times": {"this_property": ["HSE06 single point (3 atoms, 49 k-points): 10 s on 16 vCPUs (Intel Xeon).", "HSE06 DFPT permittivity and Born charges with their ground state (3 atoms, 49 k-points): 24 s on 16 vCPUs (AMD EPYC).", "HSE06 DFPT permittivity and Born charges with their ground state (3 atoms, 196 k-points, 1,344-point k-mesh for the field's response in a reduced basis, 3,520-point k-mesh for the sum of the electric susceptibility, 4×4×4 k-mesh for the exact exchange in that response): 2.7 min on 32 vCPUs (Intel Xeon).", "Together these used 95 vCPU-minutes."]}}